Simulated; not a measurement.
{"formula": "Tl2CuI2Cl2", "space_group": "I4/mmm", "property": "band gap", "method": {"name": "HSE06, without phonons or spin–orbit coupling", "program": "dft", "known_error": "In our tests on 44 magnetic insulators of 3d metals, HSE06 missed the measured gap, mostly an edge of absorption, by 0.7 eV on average, and was usually too wide."}, "notes": ["The least direct gap is taken within one spin.", "Spin–orbit coupling, which is left out, may narrow or close this gap.", "In our tests on 202 insulators with thallium, it took 0.15 eV off the gap in the median, and up to 1.0.", "HSE06 with spin–orbit coupling isn't set up here for magnets.", "Coordinates of k are in the reciprocal axes of the conventional cell.", "The remaining notes are on the crystal's structure and ground state.", "r²SCAN binds monovalent Cu in halides too weakly against divalent Cu and the metal, by 0.3 to 0.5 eV for each Cu atom in our tests against measurement. So it makes the real CuCl, CuBr and CuI unstable, and halides with less Cu too stable.", "Without a U, r²SCAN+rVV10 can turn an insulating oxide or halide with moments into a metal.", "r²SCAN+rVV10 can give a metal moments that are too large, or that the real one lacks, and can choose the wrong order."], "caution": "The crystal's structure or ground state is in some doubt; see the notes after the results.", "values": {"band_gap_eV": 0.13, "gap_type": "indirect", "valence_top_at": "zone-boundary point k = (0.5, 0, 0.5)", "conduction_bottom_at": "Γ", "least_direct_gap_eV": 0.61, "least_direct_gap_at": "zone-boundary point k = (0, 0, 1)", "band_gap_with_spin_orbit_eV": null, "sizes_of_the_largest_moments_within_atomic_spheres_μB": {"Cu": 0.56}}, "structure": {"cell": {"a": 4.943, "c": 16.773}, "sites": [["Tl", "4e", 0, 0, 0.3712], ["Cu", "2a", 0, 0, 0], ["I", "4e", 0, 0, 0.1627], ["Cl", "4c", 0, 0.5, 0]], "relaxed_in": "r²SCAN+rVV10", "starting_structure": "a calculated one from the Alexandria database"}, "ground_state": {"method": "r²SCAN+rVV10", "program": "dft", "energy_above_hull_meV_per_atom": 7, "band_gap_eV": 0.0, "band_gap_with_spin_orbit_eV": 0.0, "magnetic_order": "ferromagnetic", "kind_of_order_is_decided_in_this_method": false}, "notes_on_the_results": {"notes": ["Both edges belong to the minority spin.", "The remaining notes are on the crystal's structure and ground state.", "The magnetic order is undecided, since the lowest states are too close to rank with confidence.", "The Cu ions lie on a symmetry axis and, by a rough count from the net moment, may have their d level partly filled, and no run started from a Jahn–Teller distortion that alternates from ion to ion. So r²SCAN+rVV10 could have missed a gap that needs such a distortion, or an order of the orbitals or charges.", "Spin–orbit coupling takes the ground state's density of states at the Fermi level from 0.17 to 0.26 per eV per atom."]}, "run_times": {"this_property": ["HSE06 single point with band energies, 3 runs (7 atoms, 72 k-points, spin-polarised): from 43 s (bands at 3 k-points) to 83 s (bands at 5 k-points) on 16 vCPUs (Intel Xeon), summing to 3.0 min.", "PBEsol+U single point, 2 runs (7 atoms, 3×3×3 k-mesh, spin-polarised): 10 to 11 s each on 4 vCPUs (Intel Xeon).", "PBEsol+U search for the lowest filling of the orbitals (7 atoms, 3×3×3 k-mesh, spin-polarised, light settings): 11 s on 4 vCPUs (Intel Xeon).", "Together these used 50 vCPU-minutes."]}}